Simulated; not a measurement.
{"material": "amorphous Hf₅₆Lu₄₄ oxide", "family": "amorphous high-κ oxides", "design": {"base": "Hf", "second": "Lu", "second_percent": 44, "third": null, "third_percent": 0, "fourth": null, "fourth_percent": 0, "nitrogen": 0}, "nominal_atomic_percent": {"Hf": 20.14, "Lu": 15.83, "O": 64.03}, "method": "One cell of this glass, which learned potentials quenched from the melt and DFT then relaxed. One cell's values scatter about the glass's. Springs kept the hot anions from pairing. So fast a quench leaves more disorder than a real glass has, and the composition may really crystallise or unmix. VASP then calculated the cells in r²SCAN+rVV10 at one k-point, without spin. A cell counts as relaxed if no force is over 0.15 eV/Å. A learned potential proposes how the ions follow a strain or a field, and directions in which it slides are pinned. That can leave one cell's modulus a fifth too high. The moduli are Voigt's averages, an upper bound. Neighbours are counted within 1.32 times the cation's usual distance to its three nearest anions, and their means are over the cations. The mean bond length averages each kind of bond's median. The formation energy is from the elements' crystals and molecules, whose runs had their own cutoff and k-meshes, with no correction. The electrons' responses are plain r²SCAN's. The spectrum is of independent electrons on a finer mesh, with the empty bands raised by HSE06's shift. Tauc's line is fitted where α is 30,000 to 200,000 per cm, and no gap is given where it ends well below the cells' lowest transitions. The index is at 633 nm, from ε∞ in a finite field, with that spectrum's dispersion.", "check_against_measurements": {"summary": "Against measurements on dense films and bulk glasses of oxides and oxynitrides, this method's mean error, and its root-mean-square error in a change, were: density 1% low and 5% (45 cases); Young's modulus 18% low and 21% (29 cases); index 1% high and 3% (34 cases); dielectric constant κ 3% low and 37% (76 cases); Tauc gap 13% low and 23% (31 cases, and 1 with no value). Over amorphous materials of all sorts, they were 1% high and 2% for 50 bond lengths, and 1% high and 13% for 53 coordination numbers. No formation energy or thermal conductivity was compared.", "properties": {"density": {"bar": "met", "least_change_taken_as_resolved": "12%"}, "Young's modulus": {"bar": "missed, with an error in a change of 21% (23% among films), against a bar of 11% and 64% for predicting no change", "least_change_taken_as_resolved": "26%"}, "refractive index": {"bar": "missed, with an error in a change of 4.1% among films, against a bar of 3.5% and 19% for predicting no change", "least_change_taken_as_resolved": "7%"}, "dielectric constant κ": {"bar": "missed, with an error in a change of 37% (45% among films), against a bar of 15% and 90% for predicting no change", "least_change_taken_as_resolved": "57%"}, "Tauc gap": {"bar": "missed, with an error in a change of 23%, against a bar of 9% and 39% for predicting no change", "least_change_taken_as_resolved": "26%"}, "mean bond length": {"bar": "missed, with an error in a change of 2.7% among films, against a bar of 2% and 22% for predicting no change", "least_change_taken_as_resolved": "4%"}, "mean coordination number": {"bar": "missed, with an error in a change of 13% (15% among films), against a bar of 10% and 69% for predicting no change", "least_change_taken_as_resolved": "17%"}}}, "atoms_in_the_cell": {"Hf": 20, "Lu": 16, "O": 64}, "density_g_per_cm3": 9.115, "youngs_modulus_gpa": 145.626, "mean_coordination": 6.111, "mean_bond_length_angstrom": 2.162, "formation_energy_ev_per_atom": -3.754, "bulk_modulus_gpa": 116.374, "shear_modulus_gpa": 56.381, "failures": [], "structure_from_the_learned_potential": {"cubic_cell_side_angstrom": 11.094, "positions_angstrom": {"Hf": [[5.55, 2.658, 6.692], [11.079, 9.122, 2.87], [8.518, 8.249, 5.374], [2.801, 8.233, 1.424], [0.219, 7.588, 7.138], [2.527, 9.274, 9.176], [8.428, 3.732, 8.194], [5.997, 9.485, 10.619], [10.659, 10.825, 7.535], [5.094, 3.711, 9.701], [5.335, 9.517, 3.405], [0.718, 6.23, 4.18], [6.007, 6.178, 7.262], [9.955, 5.44, 1.764], [5.628, 9.876, 7.03], [2.546, 3.171, 4.607], [10.239, 2.798, 0.054], [8.657, 4.859, 5.207], [6.718, 4.245, 1.909], [10.084, 2.438, 3.185]], "Lu": [[4.802, 1.556, 3.328], [1.883, 0.61, 2.878], [0.309, 10.963, 11.042], [7.827, 0.778, 9.338], [8.056, 0.567, 5.045], [2.159, 2.194, 9.032], [2.748, 5.384, 7.406], [0.907, 6.089, 10.09], [2.515, 10.507, 5.895], [9.806, 8.503, 10.167], [7.978, 5.981, 10.458], [10.877, 2.541, 6.322], [2.856, 4.385, 1.436], [5.387, 6.227, 3.961], [7.472, 0.583, 1.608], [8.158, 8.193, 2.008]], "O": [[10.287, 7.124, 2.813], [9.231, 4.157, 10.018], [6.412, 4.546, 11.001], [1.57, 6.632, 5.92], [0.144, 1.526, 1.614], [9.863, 9.449, 1.136], [9.808, 8.981, 6.84], [10.39, 6.94, 8.726], [1.442, 9.937, 1.587], [4.572, 5.787, 5.885], [5.568, 7.995, 7.678], [10.321, 4.714, 3.767], [3.979, 8.917, 10.733], [8.962, 2.777, 4.893], [7.949, 6.013, 1.569], [6.233, 0.874, 6.458], [8.998, 0.83, 3.102], [3.734, 10.214, 7.758], [3.543, 3.226, 10.778], [6.305, 2.324, 2.01], [8.849, 1.334, 0.062], [4.673, 5.288, 8.593], [6.569, 9.556, 1.555], [6.323, 0.306, 10.884], [6.673, 2.642, 8.79], [9.774, 4.376, 6.866], [2.106, 11.09, 9.853], [6.804, 7.957, 3.757], [4.63, 3.064, 4.959], [9.808, 10.509, 9.357], [3.002, 1.11, 4.777], [7.077, 3.979, 6.506], [0.388, 4.399, 0.857], [2.409, 6.473, 0.623], [4.871, 4.926, 2.296], [7.512, 6.526, 5.874], [6.419, 0.152, 3.627], [0.68, 2.246, 4.268], [7.142, 4.868, 3.805], [10.033, 6.6, 0.123], [9.011, 3.549, 1.767], [0.317, 1.839, 9.989], [4.103, 2.703, 8.051], [1.148, 9.454, 7.411], [2.076, 4.884, 3.541], [1.003, 10.221, 4.244], [0.881, 8.758, 10.344], [7.352, 9.734, 5.919], [9.261, 1.873, 8.007], [4.487, 9.603, 5.251], [7.615, 8.132, 10.698], [1.545, 7.743, 3.06], [2.992, 2.527, 2.573], [6.684, 10.108, 8.787], [1.729, 3.752, 6.296], [2.022, 7.192, 8.469], [4.313, 7.853, 2.645], [9.975, 0.487, 5.9], [3.921, 10.746, 2.599], [10.118, 6.764, 5.474], [1.111, 1.077, 7.31], [9.211, 9.22, 3.783], [1.645, 4.413, 9.01], [7.458, 5.554, 8.525]]}}, "structure_relaxed_by_dft": {"cubic_cell_side_angstrom": 11.044, "positions_angstrom": {"Hf": [[5.539, 2.695, 6.609], [10.986, 9.103, 2.873], [8.476, 8.212, 5.382], [2.784, 8.235, 1.447], [0.217, 7.533, 7.138], [2.493, 9.232, 9.147], [8.423, 3.706, 8.133], [5.93, 9.435, 10.564], [10.604, 10.783, 7.51], [5.094, 3.69, 9.646], [5.29, 9.43, 3.402], [0.741, 6.213, 4.182], [5.973, 6.17, 7.257], [9.907, 5.435, 1.784], [5.58, 9.867, 7.0], [2.572, 3.171, 4.563], [10.222, 2.814, 0.04], [8.634, 4.847, 5.186], [6.711, 4.191, 1.897], [10.051, 2.445, 3.165]], "Lu": [[4.796, 1.517, 3.266], [1.85, 0.614, 2.848], [0.242, 10.935, 10.994], [7.789, 0.772, 9.284], [8.042, 0.539, 5.012], [2.188, 2.152, 9.011], [2.754, 5.337, 7.413], [0.866, 6.048, 10.085], [2.475, 10.49, 5.889], [9.707, 8.479, 10.078], [7.954, 5.94, 10.4], [10.864, 2.519, 6.279], [2.843, 4.381, 1.401], [5.356, 6.147, 3.962], [7.496, 0.503, 1.595], [8.102, 8.134, 1.997]], "O": [[10.213, 7.112, 2.842], [9.237, 4.163, 9.945], [6.414, 4.492, 10.942], [1.594, 6.61, 5.914], [0.16, 1.558, 1.583], [9.746, 9.452, 1.132], [9.744, 8.927, 6.878], [10.3, 6.865, 8.701], [1.387, 9.891, 1.576], [4.549, 5.664, 5.912], [5.502, 7.98, 7.64], [10.297, 4.687, 3.757], [3.929, 8.873, 10.701], [8.933, 2.752, 4.873], [7.907, 5.969, 1.574], [6.179, 0.892, 6.398], [9.015, 0.81, 3.083], [3.703, 10.21, 7.761], [3.552, 3.164, 10.715], [6.344, 2.271, 1.993], [8.836, 1.344, 0.053], [4.665, 5.328, 8.641], [6.477, 9.467, 1.534], [6.286, 0.304, 10.841], [6.644, 2.633, 8.711], [9.773, 4.363, 6.827], [2.096, 0.009, 9.849], [6.764, 7.907, 3.77], [4.658, 3.072, 4.853], [9.713, 10.493, 9.316], [3.024, 1.116, 4.74], [7.091, 3.961, 6.453], [0.409, 4.411, 0.86], [2.389, 6.486, 0.63], [4.86, 4.876, 2.259], [7.46, 6.494, 5.85], [6.405, 0.097, 3.594], [0.708, 2.243, 4.226], [7.132, 4.823, 3.787], [9.975, 6.62, 0.173], [8.979, 3.544, 1.749], [0.28, 1.832, 9.874], [4.071, 2.8, 7.947], [1.132, 9.402, 7.398], [2.111, 4.897, 3.511], [0.978, 10.173, 4.241], [0.82, 8.752, 10.267], [7.322, 9.691, 5.939], [9.229, 1.838, 7.917], [4.445, 9.558, 5.238], [7.535, 8.086, 10.621], [1.516, 7.729, 3.061], [2.977, 2.514, 2.526], [6.634, 10.068, 8.743], [1.728, 3.75, 6.238], [1.993, 7.157, 8.461], [4.277, 7.764, 2.664], [9.98, 0.45, 5.842], [3.874, 10.635, 2.557], [10.08, 6.742, 5.464], [1.16, 1.042, 7.254], [9.129, 9.211, 3.793], [1.621, 4.363, 9.002], [7.435, 5.513, 8.464]]}}, "run_times": ["melt and quench on the learned potential PET-MAD-S 1.6 (with VASP's single points, to correct its pressure), 6 runs (100 to 103 atoms): 9,512 to 12,890 s each on 4 vCPUs (AMD EPYC).", "r²SCAN+rVV10 relaxation in VASP, 6 runs (100 to 103 atoms): 1,650 to 9,046 s each on 16 vCPUs (AMD EPYC, Intel Xeon).", "r²SCAN response to a field in VASP, 4 runs (100 to 103 atoms): 1,679 to 4,085 s each on 16 vCPUs (AMD EPYC, Intel Xeon).", "r²SCAN+rVV10 force constants in VASP, 4 runs (100 to 103 atoms): 1,022 to 2,123 s each on 16 vCPUs (AMD EPYC).", "r²SCAN+rVV10 elastic constants in VASP, 6 runs (100 to 103 atoms): 1,650 to 4,106 s each on 16 vCPUs (AMD EPYC, Intel Xeon).", "HSE06 levels in VASP, 4 runs (100 to 103 atoms): 619 to 1,090 s each on 16 vCPUs (AMD EPYC, Intel Xeon).", "r²SCAN optical spectrum in VASP, 4 runs (100 to 103 atoms): 948 to 1,807 s each on 16 vCPUs (AMD EPYC, Intel Xeon)."]}